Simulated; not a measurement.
{"formula": "MgInSn2", "space_group": "P4/mmm", "property": "orbital make-up of the electronic states", "method": {"name": "r²SCAN, with Löwdin's projections of the states", "program": "our DFT code", "known_error": "In our tests on 61 crystals, our DFT code and VASP agreed within 0.05 eV on a centre and 1 point on a share nine times in ten, but another choice of orbitals often changes a share by 10 to 60% of itself, and typically moves a centre by 0.1 eV, or by 0.3 for an early metal's d and 0.7 for a metal's p."}, "notes": ["Our DFT code projects the states on free atoms' orbitals, made orthogonal by Löwdin's method, and our own script averages over energy, so counts and shares are approximate.", "A shell's centre is the mean energy of the middle 80% of its filled states, over all its element's atoms, and its marks are the means around their 10% and 90% points. Its count includes its share of the bonds, so a formally empty shell has one too.", "Energies are from the Fermi level, and states are counted down to −17 eV. A shell may have gaps between its marks, so its centre is a mean and needn't be a level. Weight in a distant band can pull a mark far out, and the centre too.", "Densities of states are of both spins, and are converged to about 5%, except beside narrow peaks and in dips. Those at the Fermi level are averaged over about 0.1 eV, so beside a steep edge they take in its tail.", "The rest of the states lies in shells that aren't named, such as most elements' outer s, or in no orbital, as between the atoms. Most metals' empty p shells aren't projected on, so their neighbours' counts and shares take in part of that weight.", "These states are calculated without spin–orbit coupling, which would split In 5p and Sn 5p.", "The remaining notes are on the crystal's structure and ground state.", "r²SCAN puts grey tin, the reference for Sn, about 0.1 eV per atom too far below white tin, the metal (against the real difference in Mehl et al., arXiv:2010.07168). So a metal's formation energy can be about 0.1 eV too high for each Sn atom, as our fit to measured intermetallics also finds, with a wide scatter. That changes its energy above the hull only where elemental Sn is a competing phase."], "structure": {"cell": {"a": 3.345, "c": 9.069}, "sites": [["Mg", "1a", 0, 0, 0], ["In", "1b", 0, 0, 0.5], ["Sn", "2h", 0.5, 0.5, 0.2281]], "relaxed_in": "r²SCAN", "starting_structure": "a calculated one from the Alexandria database"}, "values": {"filled_shells": {"In 5s": {"electrons_per_atom": 1.5, "centre_eV": -4.14, "lower_mark_eV": -8.0, "upper_mark_eV": -0.9}, "In 5p": {"electrons_per_atom": 1.5, "centre_eV": -4.24, "lower_mark_eV": -9.1, "upper_mark_eV": -0.7}, "Sn 5s": {"electrons_per_atom": 1.7, "centre_eV": -6.79, "lower_mark_eV": -9.6, "upper_mark_eV": -2.0}, "Sn 5p": {"electrons_per_atom": 2.8, "centre_eV": -2.92, "lower_mark_eV": -7.1, "upper_mark_eV": -0.5}}, "states_at_the_fermi_level_per_eV_per_atom": 0.39, "mean_states_per_eV_per_atom_in_ranges_from_the_fermi_level": {"−1.5 to 0 eV": 0.44, "−0.3 to 0 eV": 0.45, "0 to 0.3 eV": 0.37, "0 to 1.5 eV": 0.45}, "shares_at_the_fermi_level_percent": {"Sn 5p": 60, "In 5p": 12, "Sn 5s": 9, "In 5s": 8, "the rest": 10}, "states_at_the_fermi_level_per_eV_per_atom_of_its_element": {"In 5s": 0.13, "In 5p": 0.19, "Sn 5s": 0.072, "Sn 5p": 0.47}}, "ground_state": {"method": "r²SCAN", "program": "our DFT code", "energy_above_hull_meV_per_atom": 114, "magnetic_order": "none"}, "notes_on_the_results": {"notes": ["Within 1.5 eV of the Fermi level the density of states, per eV and atom and averaged over about 0.1 eV, is highest (0.52) at the upper end of that range. Within 1.5 eV of the Fermi level it is lowest (0.37) at +0.15 eV.", "The remaining notes are on the crystal's structure and ground state.", "The crystal's relaxation began in space group Cmmm with 4 atoms in the primitive cell, and ended within 0.03 Å of the higher symmetry of space group P4/mmm."]}, "run_times": {"this_property": ["Our DFT code, r²SCAN single point with density of states (4 atoms, 484 k-points, 3,200-point k-mesh for the density of states): 38 s on 4 vCPUs (AMD EPYC)."]}}